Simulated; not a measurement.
{"formula": "CaIrZn3", "space_group": "P4/nmm", "property": "surface energy and work function", "of": {"face": "(0 0 1)", "terminations": ["Zn, with 2 Ca at 1.00 Å and Ir at 2.43 Å beneath it as cut", "Zn, with Ir at 2.43 Å beneath it as cut"]}, "method": {"name": "r²SCAN on a slab", "program": "dft", "known_error": "In our r²SCAN tests, work functions were 0.2 eV too low on average and up to 0.7 (37 faces of 16 crystals), and five elements' mean surface energies within 21% of measurement; compounds' are untested."}, "notes": ["The surface stress is rough: in our test on one face of a metal, it went from 0.8 to 1.9 N/m with the mesh and the thickness.", "The cut isn't flat, but goes round some atoms.", "The cut breaks 32.0 Ca–Zn (3.22 to 3.35 Å), 21.3 Zn–Zn (2.67 Å), 10.7 Ca–Ir (3.38 Å) and 5.3 Ir–Zn (2.69 Å) bonds per nm², for the two new faces together.", "The slab's two sides differ, so its energy and stress are their means, and any pair of numbers is in the order of the terminations.", "The slab is bare and stoichiometric. A learned potential (PET-OMat) chose its cut and starting positions, from which r²SCAN relaxed it, with its middle held. A reconstruction may have been missed, and no other thickness was tried.", "The values leave out spin–orbit coupling."], "structure": {"origin_choice": 2, "cell": {"a": 6.128, "c": 5.12}, "sites": [["Ca", "2a", 0.75, 0.25, 0], ["Ir", "2c", 0.25, 0.25, 0.2792], ["Zn", "2c", 0.25, 0.25, 0.804], ["Zn", "4e", 0, 0, 0.5]], "relaxed_in": "r²SCAN", "starting_structure": "a calculated one from the Open Quantum Materials Database", "slab": {"atoms": 30, "thickness_A": 15.4, "surface_cell": {"a": 6.13, "b": 6.13, "gamma": 90.0}}}, "values": {"mean_surface_energy_J_per_m2": 1.31, "work_function_eV": [3.26, 3.94], "mean_tensile_surface_stress_averaged_over_directions_N_per_m": 0.7, "outer_atoms_move_out_from_slab_middle_A": [{"Zn": -0.03}, {"Zn": -0.36}]}, "ground_state": {"method": "r²SCAN", "program": "dft", "energy_above_hull_meV_per_atom": 40, "magnetic_order": "none"}, "notes_on_the_results": {"notes": ["Another cut of this face gives 1.22 J/m², as the mean of its two sides."]}, "run_times": {"this_property": ["The learned potential PET-OMat, first guess at the structure, which DFT may not use (10 atoms): 9 s on 4 vCPUs (AMD EPYC).", "The learned potential PET-OMat, screening and relaxations of candidate slabs, 3 runs (at most 112 atoms): from 49 s (1 face) to 6.7 min (12 faces) on 16 vCPUs, summing to 8.7 min.", "r²SCAN relaxation in a fixed cell, 6 runs (cell with vacuum): from 34 s (30 atoms, 36 k-points, 5 steps) to 5.1 min (30 atoms, 40 k-points, 16 steps) on 16 vCPUs (Intel Xeon), summing to 11 min.", "r²SCAN single point, 10 runs: from 15 s (10 atoms, 1,053 k-points) to 2.5 min (30 atoms, 77 k-points, cell with vacuum) on 16 vCPUs (Intel Xeon), summing to 10 min.", "Together these used 8.1 vCPU-hours.", "These runs were for 6 cuts of its faces together."]}}